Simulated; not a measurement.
{"formula": "Nb2FePd9", "space_group": "P4/mmm", "property": "magnetocrystalline anisotropy and orbital moments", "method": {"name": "r²SCAN with spin–orbit coupling, in the projected form, by second variation, summed by tetrahedra", "program": "dft", "known_error": "On 20 ferromagnetic metals in our tests, given their measured structures and orders, it had the measured easy direction for 16 and the anisotropy constant within a factor of two for 10, but another order can reverse its sign. r²SCAN has no unique form for spins that can tilt. On 60 random magnets with small cells, in the DFT code but with smearing, older PAW data and coarser k-meshes, the spin–orbit part in its multicollinear form, which we trust less, differed from the projected form's by a median of 21%, and had the other sign for 6. In the projected form, second variation came within 10% of self-consistent runs for 56 of the 58 of those that had both."}, "notes": ["In the calculated order, spins are opposed in half of the Fe–Fe pairs at 3.92 Å and in all at 5.54 Å. The real crystal's pattern can be another.", "The anisotropy is for 0 K, and includes the dipolar energy. We haven't tested the orbital moments against measurements.", "An element's sites are numbered as they come in the structure.", "The remaining notes are on the crystal's structure and ground state.", "r²SCAN puts the magnetic metals Cr, Fe and Co too low in energy beside many of their compounds, so one that has been made can seem unstable, most of all where that element is among its competing phases.", "r²SCAN can give a metal moments that are too large, or that the real one lacks, and can choose the wrong order."], "caution": "The crystal's structure or ground state is in some doubt; see the notes after the results.", "values": {"anisotropy_constant_MJ_per_m3": 0.28, "anisotropy_energy_meV_per_magnetic_atom": 0.32, "easy_axis": "b", "hard_axis": "a", "direction_is_clear_of_the_k_point_error": true, "orbital_moments_μB": {"spins along b": {"Nb": -0.003, "Fe": 0.074, "Pd4": 0.003}, "spins along c": {"Nb": -0.001, "Fe": 0.054, "Pd4": 0.004}}}, "structure": {"cell": {"a": 3.92, "c": 11.749}, "sites": [["Nb", "2g", 0, 0, 0.3249], ["Fe", "1a", 0, 0, 0], ["Pd", "1c", 0.5, 0.5, 0], ["Pd", "2e", 0, 0.5, 0.5], ["Pd", "2h", 0.5, 0.5, 0.3354], ["Pd", "4i", 0, 0.5, 0.1676]], "relaxed_in": "r²SCAN", "starting_structure": "a calculated one from the Alexandria database"}, "ground_state": {"method": "r²SCAN", "program": "dft", "energy_above_hull_meV_per_atom": 27, "magnetic_order": "antiferromagnetic"}, "notes_on_the_results": {"notes": ["Spin–orbit coupling is added to the collinear state by second variation. In r²SCAN the spin moments within atomic spheres are Nb ±0.05; Fe ±3.47; Pd4 ±0.04 and 0.00 μB.", "The easiest direction is b. Spins along c cost 0.318 meV per magnetic atom more, and along a, the hardest, 0.676. The barrier between the first two is K = 0.282 MJ/m³, to within about 0.007 from the k-points and how they are summed. The order has less symmetry than the crystal, and this is for the domain whose spins are reversed by the shortest step along b and kept by that along a.", "In meV per magnetic atom, the energy along c less that along b is made of +0.345 from spin–orbit coupling in second variation with smearing, +0.009 from removing the smearing and −0.037 from the dipolar fields between the atoms (without a sample's shape). Half the change in each element's spin–orbit energy is Nb −0.025, Fe +0.575, Pd −0.197. That splits what two elements cause together equally between them, and would add up to the first part if second order were exact.", "Orbital moments are means over a site's atoms, projected on orthogonalised (Löwdin) atomic orbitals, in second variation, and positive where parallel to the atom's spin.", "The dipolar part is summed over the spin density of the run without spin–orbit coupling. It leaves out each atom's field on itself, taking an atom to be all the points that lie nearest to it. With touching spheres as the atoms, it would be −0.036 meV per magnetic atom, in place of −0.037.", "In its projected form, r²SCAN sees the spin density only along the direction that is being tested, so a tilt of the spins away from that direction has no exchange field.", "The finest k-mesh has 1,200 points. The directions' energies are summed on it by tetrahedra, which have no smearing but converge more slowly with the k-mesh. The density, the spin and orbital moments and the elements' shares have a Gaussian smearing of 0.1 eV. The PAW data and the cutoff, of 561 eV, are the defaults of the DFT code.", "The remaining notes are on the crystal's structure and ground state.", "In its magnetic order, a distortion strains the crystal by up to 0.4%, which is averaged out in the structure that is given."]}, "run_times": {"this_property": ["r²SCAN single point (24 atoms, 150 k-points, spin-polarised): 83 s on 16 vCPUs (Intel Xeon).", "NumPy and SciPy, dipolar sum over the spin density: 16 s on 16 vCPUs (Intel Xeon).", "r²SCAN single point with force-theorem magnetic anisotropy, continued from the converged state (24 atoms, 150 k-points, 1,200-point k-mesh for the non-self-consistent bands, spin-polarised): 14 min on 16 vCPUs (Intel Xeon).", "Together these used 4.2 vCPU-hours."]}}